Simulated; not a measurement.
{"formula": "CaLaAu2", "space_group": "Fm-3m", "property": "optical response and colour of a metal", "method": {"name": "r²SCAN", "program": "dft", "known_error": "In our tests on 21 metals, its reflectance near 633 nm missed the measured one by 4 percentage points in the median, but by 19 to 28 in copper, TiN and AuAl₂, and in an earlier test by 38 in VN."}, "notes": ["The spectrum is that of independent particles, without local fields or spin–orbit coupling. The free electrons' damping isn't calculated, but taken as 0.1 eV. The transitions between bands are smeared by 0.1 eV, and their lifetimes, which would smooth peaks and dips, are left out.", "A reflectance is a flat surface's at normal incidence, and the colour is that of its mirror reflection in daylight. They and ε are means over polarisations. The film is free-standing and has that mean ε, and the sunlight is AM1.5G. The sphere is far smaller than the wavelength, and a value for a range is a mean over photon energy. The dip is the lowest clear local minimum from 390 to 750 nm, and its place is only rough.", "r²SCAN puts the filled d bands of Au too high, so any transitions from them begin too low, in a true metal by some tenths of an eV. r²SCAN misplaces the f levels of La, so the transitions from or to them are unreliable.", "The lowest plasmon is taken as the first energy at which ε₁ rises through zero with an ε₂ under 2, or under 5 if that zero is sharp. The strongest peak of energy loss can lie far higher. Over 8 eV ε₁ often grazes zero, so the plasmon can be many eV wide, and another zero could have counted. Its energy hasn't been tested against measurement."], "structure": {"cell": {"a": 7.388}, "sites": [["Ca", "4a", 0, 0, 0], ["La", "4b", 0.5, 0.5, 0.5], ["Au", "8c", 0.25, 0.25, 0.25]], "relaxed_in": "r²SCAN", "starting_structure": "a calculated one from the Alexandria database"}, "values": {"unscreened_plasma_energy_of_free_electrons_eV": 5.15, "lowest_plasmon_eV": 10.92, "interband_onset_eV": null, "reflectance_percent": {"450 nm": 21, "550 nm": 63, "633 nm": 67, "650 nm": 66}, "permittivity_at_633_nm": {"ε1": -9.2, "ε2": 9.4}, "dip_in_reflectance": {"wavelength_nm": 440, "reflectance_percent": 16}, "interband_ε2": {"0.5 eV": 58, "0.75 eV": 37, "1 eV": 16, "1.25 eV": 11, "1.5 eV": 11, "2 eV": 8.1, "3 eV": 4.2, "5 eV": 6.9}, "plasmonic_quality_−ε1/ε2_at_633_nm": 0.98, "colour_CIELAB": {"L*": 82, "a*": -6, "b*": 41, "C*": 42}, "sunlight_absorbed_by_an_opaque_piece_percent": 38, "daylight_through_a_10_nm_film_percent": 55, "absorption_of_a_small_sphere_in_water_um2_per_um3": {"400 to 700 nm": 35, "700 to 1350 nm": 7.6}, "mean_interband_ε2_from_800_to_2500_nm": 25}, "ground_state": {"method": "r²SCAN", "program": "dft", "energy_above_hull_meV_per_atom": 17, "magnetic_order": "none"}, "notes_on_the_results": {"notes": ["The mean ε₁ first rises through zero at 2.72 eV, but with an ε₂ of 3.1 that is too damped to count as a plasmon. With such a loss a zero counts only if its width is under a fifth of its energy, and this one's width is 0.55 eV. The lowest zero that is sharp, or has little loss, is the plasmon at 10.92 eV.", "Up to 8 eV, the mean ε₂ of the transitions between bands has local peaks of 7.0 at 3.3 eV, 8.9 at 4.1 eV and 6.9 at 6.3 eV. It is already over 1 at 0.3 eV, the lowest energy that is looked at, so no onset is given. A clear window, in which it stays under 1 just above the plasmon, is looked for only where the plasmon lies under 5 eV.", "Between 0.5 and 5 eV, a small sphere of it in water absorbs with its most prominent peak at 2.40 eV, where its cross-section for each volume is 71 μm² per μm³ and ε is −3.2 + 3.6i. The sphere's plasmon needs ε₁ near −3.5 and a small ε₂.", "The remaining notes are on the crystal's structure and ground state.", "The crystal lies 17 meV per atom above another structure of this formula, one built by analogy with a form of LaEuAu₂, in space group P2_1/m."]}, "run_times": {"this_property": ["r²SCAN single point with independent-particle optics (4 atoms, 9×9×9 k-mesh, 46 empty bands): 2.4 min on 4 vCPUs (AMD EPYC)."]}}